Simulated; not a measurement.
{"material": "amorphous Ni₆₀Nb₄₀", "nominal_atomic_percent": {"Nb": 40, "Ni": 60}, "how_its_cells_were_made": "The learned potential PET-MAD-S 1.6 cooled 6 melts of about 100 atoms (starting temperature 1800 to 2200 K) at 14 to 18 K/ps, with its pressure corrected to DFT's, to 45% of their starting temperature, and then to 300 K in a few ps. VASP, in r²SCAN at one k-point, without spin, then relaxed each glass's atoms and volume at 0 K. So fast a quench leaves more disorder than a real glass has, and the composition may really crystallise or unmix.", "cell": "Number 5 of 6. One cell's values scatter about the glass's.", "atoms_in_the_cell": {"Nb": 40, "Ni": 60}, "structure": {"method": "A learned potential's quench, relaxed in r²SCAN by VASP.", "cubic_cell_side_angstrom": 11.067, "positions_angstrom": {"Nb": [[2.82, 6.44, 5.38], [3.91, 3.51, 5.46], [2.95, 2.96, 2.22], [9.39, 8.59, 3.89], [5.18, 10.09, 2.63], [1.72, 9.34, 8.66], [3.03, 0.84, 4.43], [1.06, 7.08, 7.38], [6.05, 3.52, 0.57], [3.74, 7.17, 8.14], [0.46, 1.13, 3.11], [8.38, 8.65, 9.17], [7.62, 7.9, 6.18], [5.72, 5.77, 4.25], [4.3, 5.78, 1.26], [6.23, 9.36, 10.82], [10.16, 6.27, 5.76], [3.81, 1.71, 10.65], [8.0, 4.56, 9.23], [0.2, 4.13, 10.74], [4.93, 4.82, 9.53], [5.61, 1.54, 4.58], [10.04, 3.81, 4.57], [7.62, 0.28, 8.98], [2.41, 4.63, 8.17], [1.09, 10.27, 5.68], [9.92, 8.77, 0.8], [5.56, 9.3, 7.96], [7.13, 6.44, 10.86], [8.16, 1.66, 5.98], [5.24, 9.85, 5.32], [10.02, 5.79, 2.19], [10.14, 9.06, 6.97], [7.41, 1.3, 2.13], [2.55, 10.82, 1.58], [2.03, 6.66, 10.42], [3.37, 0.43, 7.41], [1.78, 7.5, 2.41], [10.78, 3.26, 7.59], [10.42, 1.5, 9.93]], "Ni": [[10.87, 7.85, 9.46], [4.24, 7.6, 3.48], [1.79, 0.2, 10.16], [5.89, 7.67, 1.63], [1.32, 2.05, 0.58], [4.71, 7.38, 10.36], [1.33, 8.99, 0.21], [4.79, 5.21, 6.95], [8.99, 6.55, 8.03], [6.37, 3.29, 7.06], [6.74, 8.15, 3.83], [8.5, 2.45, 8.31], [4.17, 2.76, 7.96], [9.45, 10.77, 2.53], [6.14, 0.73, 0.16], [1.61, 3.14, 4.3], [8.03, 2.17, 10.72], [8.29, 6.0, 4.15], [3.12, 8.91, 6.35], [9.61, 6.38, 10.74], [0.88, 5.46, 3.78], [0.86, 0.58, 7.9], [9.7, 0.49, 7.44], [7.47, 10.6, 4.16], [2.87, 4.01, 10.84], [3.64, 8.48, 1.18], [7.71, 10.26, 6.67], [6.4, 6.9, 8.39], [0.21, 3.55, 2.29], [2.05, 2.37, 6.7], [8.85, 4.26, 0.51], [0.47, 9.59, 2.89], [4.77, 1.39, 2.03], [9.76, 10.81, 5.0], [6.11, 2.4, 9.29], [0.8, 7.93, 4.74], [3.64, 9.65, 10.17], [1.65, 5.24, 1.46], [2.74, 9.41, 3.82], [8.23, 7.37, 1.99], [1.75, 2.43, 9.19], [5.04, 0.23, 9.2], [1.14, 4.63, 6.05], [6.91, 5.39, 2.1], [7.01, 5.63, 6.44], [8.34, 3.66, 2.71], [7.15, 3.71, 4.75], [0.06, 1.64, 5.61], [3.28, 5.13, 3.41], [7.5, 9.62, 1.93], [8.63, 10.88, 0.18], [8.68, 4.17, 6.63], [5.14, 7.44, 6.01], [10.9, 5.47, 8.84], [9.16, 1.71, 3.79], [10.46, 10.2, 9.52], [5.88, 0.91, 7.08], [9.81, 1.99, 1.29], [5.38, 3.62, 3.01], [0.06, 11.01, 0.82]]}}, "density": {"method": "The volume that VASP's r²SCAN gave after the learned potential's quench.", "known_error": "Against 31 measured amorphous metals it was 3% high on average, and its root-mean-square error in a change was 9%.", "g_per_cm3": 8.87}, "resistivity": {"method": "Calculated by the Kubo–Greenwood formula, in r²SCAN without spin, by our plane-wave PAW DFT code, at 500 eV on a shifted 3×3×3 mesh. The formula's delta function is broadened to a half-width of 0.1 eV at 1/e of its height. The conductivity is averaged over the axes. The structure is VASP's relaxed one, with no thermal motion, so the temperature enters only by the Fermi function. Spin–orbit coupling, localisation beyond the cell, and a real sample's impurities, voids and surfaces are left out.", "known_error": "It narrowly missed our bar on 93 measured amorphous metals with under 40% of Mn, Fe and Co. It was about 10% low on average, and the root-mean-square error of the logarithm was 26% (32% among films), against 53% for one constant. By a split made afterwards, the 71 that are based on transition metals give 21% against 28%, with 83% of clearly different pairs in the right order, where our bar is 85%. All ten that measure over 300 µΩ cm came out at 0.4 to 0.7 of that. Only one of the 93 held nitrogen, and none was a boride or phosphide of an early transition metal.", "at_300_k_microohm_cm": 143.0, "at_other_broadenings_microohm_cm": {"0.05 eV": 148.0, "0.2 eV": 142.0, "0.4 eV": 137.0}, "notes_on_the_results": {"cautions": ["Among the checked alloys that were calculated at 100 to 200 µΩ cm, one constant did as well as this method (22%), so a small difference from another such alloy may not be real."]}}, "density_of_states": {"method": "Our sums over the same levels, in r²SCAN without spin, by our plane-wave PAW DFT code, each broadened by exp(−x²/s²) with s = 0.15 eV, and counting both spins.", "known_error": "It wasn't checked against measurements. A measured Sommerfeld coefficient is larger than the bare one, by the electrons' coupling to vibrations and spins.", "at_the_fermi_level_per_ev_and_atom": 0.9}, "run_times": ["r²SCAN ground state and Kubo–Greenwood sums in our DFT code (100 atoms): 302 s on 16 vCPUs (AMD EPYC)."]}